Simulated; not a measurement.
{"formula": "FeRh2S4", "space_group": "Fd-3m", "property": "shifts of the vibrations at Γ with pressure", "method": {"name": "harmonic modes at Γ, from force constants by displacements in r²SCAN, in cells with 1% less and more volume, with the shape and atoms relaxed, in the same magnetic order", "program": "The DFT code, with our own scripts for the modes and their slopes", "known_error": "We haven't tested a magnet's slopes against measurement, but in 14 insulators without moments, half of 62 measured slopes, all under 10 cm⁻¹ per GPa, were met within 0.4."}, "notes": ["A Grüneisen parameter is −d ln ν/d ln V, and a slope is that times the frequency over the bulk modulus, both at zero pressure and 0 K.", "In our tests, two codes' Grüneisen parameters differed by up to 0.15 for lines above 170 cm⁻¹, and mostly by up to 0.4 for those from 90 to 150, and none under 90 was compared. For a line near 90 cm⁻¹ that pressure softens fast, they were −5.9 and −4.4.", "Polar modes are taken at their transverse frequencies.", "The magnetic order lowers the symmetry, and so splits some lines. Their means are given.", "Wavevectors q are in the reciprocal axes of the conventional cell.", "The remaining notes are on the crystal's structure and ground state.", "r²SCAN's large moments can open a gap in a chalcogenide or pnictide of Fe, Co or Ni that is really a metal, as FeSe is, though a real gap may also be over twice as wide.", "r²SCAN can choose the wrong magnetic order, or give one to a crystal that really has none."], "caution": "The crystal's structure or ground state is in some doubt; see the notes after the results.", "values": {"highest_mode_slope_cm-1_per_GPa": 3.0, "highest_mode_gruneisen_parameter": 0.87, "least_gruneisen_parameter_of_modes_from_50_cm-1": -0.2, "modes": [{"frequency_cm-1": 131, "symmetry": "T2u", "allowed_in": "neither Raman nor infrared", "gruneisen_parameter": -0.2, "slope_cm-1_per_GPa": -0.2, "kinetic_energy_and_motion": "Rh 77%, S 23%"}, {"frequency_cm-1": 144, "symmetry": "T2g", "allowed_in": "Raman", "gruneisen_parameter": 1.5, "slope_cm-1_per_GPa": 2.0, "kinetic_energy_and_motion": "Fe 83%, S 17%"}, {"frequency_cm-1": 144, "symmetry": "T1u", "allowed_in": "infrared", "gruneisen_parameter": 0.0, "slope_cm-1_per_GPa": 0.0, "kinetic_energy_and_motion": "Fe 43%, Rh 35%, S 21%"}, {"frequency_cm-1": 205, "symmetry": "Eu", "allowed_in": "neither Raman nor infrared", "gruneisen_parameter": 0.04, "slope_cm-1_per_GPa": 0.1, "kinetic_energy_and_motion": "Rh 91%"}, {"frequency_cm-1": 214, "symmetry": "T1u", "allowed_in": "infrared", "gruneisen_parameter": 0.85, "slope_cm-1_per_GPa": 1.7, "kinetic_energy_and_motion": "Rh 67%, Fe 31%"}, {"frequency_cm-1": 260, "symmetry": "A2u", "allowed_in": "neither Raman nor infrared", "gruneisen_parameter": 0.57, "slope_cm-1_per_GPa": 1.4, "kinetic_energy_and_motion": "Rh 99%"}, {"frequency_cm-1": 273, "symmetry": "T1g", "allowed_in": "neither Raman nor infrared", "gruneisen_parameter": 0.87, "slope_cm-1_per_GPa": 2.2, "kinetic_energy_and_motion": "S 100%; stretches Rh–S"}, {"frequency_cm-1": 285, "symmetry": "Eg", "allowed_in": "Raman", "gruneisen_parameter": 0.76, "slope_cm-1_per_GPa": 2.1, "kinetic_energy_and_motion": "S 100%; stretches Rh–S"}, {"frequency_cm-1": 300, "symmetry": "T2u", "allowed_in": "neither Raman nor infrared", "gruneisen_parameter": 0.89, "slope_cm-1_per_GPa": 2.5, "kinetic_energy_and_motion": "S 77%, Rh 23%; stretches Rh–S"}, {"frequency_cm-1": 305, "symmetry": "Eu", "allowed_in": "neither Raman nor infrared", "gruneisen_parameter": 0.99, "slope_cm-1_per_GPa": 2.9, "kinetic_energy_and_motion": "S 91%; stretches Rh–S"}, {"frequency_cm-1": 311, "symmetry": "T1u", "allowed_in": "infrared", "gruneisen_parameter": 0.9, "slope_cm-1_per_GPa": 2.7, "kinetic_energy_and_motion": "S 63%, Rh 32%; stretches Rh–S"}, {"frequency_cm-1": 325, "symmetry": "T2g", "allowed_in": "Raman", "gruneisen_parameter": 1.26, "slope_cm-1_per_GPa": 3.9, "kinetic_energy_and_motion": "S 91%"}, {"frequency_cm-1": 328, "symmetry": "T1u", "allowed_in": "infrared", "gruneisen_parameter": 1.57, "slope_cm-1_per_GPa": 4.9, "kinetic_energy_and_motion": "S 80%; stretches Rh–S and Fe–S"}, {"frequency_cm-1": 331, "symmetry": "A2u", "allowed_in": "neither Raman nor infrared", "gruneisen_parameter": 1.31, "slope_cm-1_per_GPa": 4.1, "kinetic_energy_and_motion": "S 99%"}, {"frequency_cm-1": 351, "symmetry": "T2g", "allowed_in": "Raman", "gruneisen_parameter": 1.45, "slope_cm-1_per_GPa": 4.9, "kinetic_energy_and_motion": "S 92%; stretches Fe–S and Rh–S"}, {"frequency_cm-1": 364, "symmetry": "A1g", "allowed_in": "Raman", "gruneisen_parameter": 0.87, "slope_cm-1_per_GPa": 3.0, "kinetic_energy_and_motion": "S 100%"}], "bulk_modulus_GPa": 105}, "structure": {"origin_choice": 2, "cell": {"a": 9.891}, "sites": [["Fe", "8a", 0.125, 0.125, 0.125], ["Rh", "16d", 0.5, 0.5, 0.5], ["S", "32e", 0.2602, 0.2602, 0.2602]], "relaxed_in": "r²SCAN", "starting_structure": "a calculated one from the Materials Project"}, "ground_state": {"method": "r²SCAN", "program": "dft", "energy_above_hull_meV_per_atom": 0, "magnetic_order": "antiferromagnetic", "kind_of_order_is_decided_in_this_method": false}, "notes_on_the_results": {"notes": ["Its harmonic spectrum, by frozen waves, has a mode of 147i cm⁻¹ at q = (2/5, 2/5, 2/5). Harmonic force constants are symmetric, but those from this crystal's frozen waves depart from that by up to 2 eV/Å², where under 0.01 is usual. So the waves' forces are unsound, perhaps because the electrons didn't keep one state as the atoms moved, and they don't show whether the crystal would distort. The same may have spoilt the numbers here.", "The remaining notes are on the crystal's structure and ground state.", "Learned potentials relaxed some other structures of this formula and put them higher, and DFT didn't calculate them, so one may still be lower.", "The magnetic order is undecided, since the states that were compared may fill their orbitals differently.", "A distortion to a lower symmetry strains the crystal by up to 0.4% and shifts atoms by up to 0.01 Å, which is averaged out in the structure that is given."]}, "run_times": {"this_property": ["r²SCAN relaxation in a fixed cell, 5 runs (14 atoms, 192 k-points, spin-polarised): from 16 s (1 step) to 95 s (3 steps) on 16 vCPUs (AMD EPYC), summing to 3.0 min.", "r²SCAN finite-difference Γ-point phonons with their ground state, 3 runs (14 atoms, 192 k-points, spin-polarised): 6.8 to 8.0 min each on 16 vCPUs (AMD EPYC), summing to 22 min.", "Together these used 6.6 vCPU-hours."]}}